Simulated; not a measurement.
{"formula": "MgMnFeO4", "space_group": "P4_122", "property": "refractive index and optical absorption", "method": {"name": "r²SCAN+U by independent particles, moved to HSE06's gap, without excitons, local fields, phonons or spin–orbit coupling", "program": "dft", "known_error": "We have no test on magnets, and in our tests on 54 other crystals with direct gaps over 1.2 eV, it missed the refractive index measured below the gap by 3% on average."}, "notes": ["The onsets share the error of HSE06's gap. In our tests on 44 magnetic insulators of 3d metals, HSE06 missed the measured gap, mostly an edge of absorption, by 0.7 eV on average, and was usually too wide.", "The remaining notes are on the crystal's structure and ground state.", "In our tests on oxides, the gap in r²SCAN with a U missed measured ones by 0.5 eV on average, and was about as often too wide as too narrow.", "r²SCAN+U can choose the wrong magnetic order, or give one to a crystal that really has none."], "caution": "Some of these results are doubtful; see the notes after them.", "values": {"refractive_index_at_long_wavelengths": 2.14, "electronic_permittivity": 4.57, "refractive_index_at_589_nm": 2.29, "refractive_index_at_589_nm_by_polarisation": {"across c": 2.31, "along c": 2.24}, "birefringence_at_long_wavelengths": 0.079, "birefringence_at_589_nm": 0.073, "abbe_number": null, "onset_of_direct_absorption_at_1_per_μm_eV": 2.37, "onset_above_band_gap_eV": 0.2, "onset_of_direct_absorption_at_10_per_μm_eV": 3.45, "direct_absorption_at_589_nm_per_μm": 0, "efficiency_of_an_ideal_solar_cell_0.5_μm_thick_by_direct_absorption_percent": 13.9}, "structure": {"cell": {"a": 5.807, "c": 8.731}, "sites": [["Mg", "4a", 0, 0.2469, 0], ["Mn", "4b", 0.5, 0.2445, 0], ["Fe", "4c", 0.256, 0.256, 0.375], ["O", "8d", 0.013, 0.2607, 0.7546], ["O", "8d", 0.2614, 0.4807, 0.9971]], "relaxed_in": "r²SCAN+U (U = 1.7 eV on Mn and 2.5 eV on Fe)", "starting_structure": "a calculated one from the Open Quantum Materials Database"}, "ground_state": {"method": "r²SCAN+U", "program": "dft", "energy_above_hull_meV_per_atom": 6, "magnetic_order": "ferrimagnetic"}, "notes_on_the_results": {"notes": ["Every transition is moved up by 1.25 eV, which makes the least direct gap 2.18 eV, as in HSE06. That is also its band gap, to within 0.02 eV.", "The transition across r²SCAN+U's least direct gap, at M, is forbidden or nearly so: its Kane energy 2|p|²/m is under 0.01 eV. The first transition at that point whose mean Kane energy is 1 eV or more lies 2.91 eV higher.", "The polarisations' onsets lie close together: their spread, from where one reaches 1 per μm to where all do, is 0.03 eV.", "Up to 9 eV, the mean ε₂, smoothed by 0.1 eV, has peaks of 0.87 at 2.8 eV, 4.1 at 3.7 eV and 5.3 at 6.4 eV.", "The mean index rises by 0.1528 from 656 to 486 nm, for an Abbe number of 8.4, which doesn't count, since the crystal absorbs at or near those wavelengths.", "Sunlight (AM1.5G) offers 11.2 mA/cm² above the band gap of 2.17 eV, of which a film 500 nm thick on a mirror, with no reflection at its front, absorbs 8.1. With only the radiative loss of a perfect absorber with that gap, a film's efficiency would be 13.9%. That is as uncertain as the absorption near the edge.", "The shift exceeds the gap that it corrects, so the strength of the absorption near the edge is uncertain. Where that absorption is strong, the index is uncertain too, even at long wavelengths. In a magnet one shift for all transitions is crude, and those within an ion's own shell, which colour many such crystals, are missing."]}, "run_times": {"this_property": ["HSE06 single point with band energies (28 atoms, 32 k-points, bands at 3 k-points, spin-polarised): 69 s on 16 vCPUs (AMD EPYC).", "r²SCAN+U single point with independent-particle optics (28 atoms, 150 k-points, 75-point k-mesh for the optics, 243 bands, k·p interpolation between the k-points, spin-polarised): 66 s on 16 vCPUs (AMD EPYC).", "r²SCAN+U single point with independent-particle optics (28 atoms, 150 k-points, 1 k-point for the optics, 75 empty bands, spin-polarised): 2.1 min on 16 vCPUs (Intel Xeon).", "Together these used 69 vCPU-minutes."]}}